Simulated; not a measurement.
{"formula": "BaSr2F8", "space_group": "Immm", "property": "magnetic ground state among collinear orders", "method": {"name": "r²SCAN", "program": "dft", "known_error": "On oxides and halides that come out as metals without a U in our tests, it told rightly whether a magnet has a net moment or is an antiferromagnet in 25 of 44, and gave moments to 32 of 38 that have no magnetic order. Its competing phases and elements may have used any of our builds. Put on one zero, their energies agreed within 0.13 meV per atom in nine of ten, but about one magnetic run in fifty ended in another state."}, "notes": ["The moments are spins alone, and a site's is that within a sphere whose radius is about 0.4 of its atom's shortest bond.", "A label such as F1 counts that element's sites, in the structure's order.", "r²SCAN can give a metal moments that are too large, or that the real one lacks, and can choose the wrong order."], "caution": "Some of these results are doubtful; see the notes after them.", "structure": {"cell": {"a": 4.137, "b": 6.097, "c": 12.874}, "sites": [["Ba", "2a", 0, 0, 0], ["Sr", "4i", 0, 0, 0.3098], ["F", "4h", 0, 0.1608, 0.5], ["F", "4j", 0.5, 0, 0.141], ["F", "8l", 0, 0.271, 0.165]], "relaxed_in": "r²SCAN", "starting_structure": "a calculated one from the Alexandria database"}, "values": {"magnetic_order": "ferromagnetic", "kind_of_order_is_decided_in_this_method": true, "net_moment_μB_per_formula_unit": 2.0, "magnetisation_T": 0.14, "site_moments_μB": {"F1": 0.46, "F2": 0.33, "F3": 0.1}, "spin_polarisation_at_fermi_level_percent": -100, "whole_band_gap_of_the_insulating_spin_eV": 8.69, "list_of_orders": [{"order": "parallel spins", "energy_meV_per_magnetic_atom": 0}, {"order": "spins opposed in none of the F1–F2 pairs at 2.75 Å, none of the F2–F2 pairs at 3.57 Å and all at 4.66 Å", "energy_meV_per_magnetic_atom": 2.8}, {"order": "spins opposed in half of the F1–F2 pairs at 2.75 Å, all of the F2–F2 pairs at 3.57 Å and none at 4.66 Å", "energy_meV_per_magnetic_atom": 5.5}]}, "ground_state": {"method": "r²SCAN", "program": "dft", "energy_above_hull_meV_per_atom": 65}, "notes_on_the_results": {"notes": ["By their coarse meshes of k-points, the list's energies can be several meV off.", "The polarisation is averaged over about 0.1 eV, and is negative since it favours the minority spin.", "This is the lowest state found from 21 collinear starts. The list's distances and energies, per magnetic atom, are from rougher runs with fewer k-points, on the structure to which parallel spins first relaxed. With the two compared states relaxed and with the full k-points, the best other state (spins opposed in all of the F1–F2 pairs at 2.75 Å, none of F2–F2 at 3.57 Å and none at 4.66 Å) lies 5.9 meV per magnetic atom higher. The list leaves out further states, from +7.8 up. The atoms that count as magnetic here are half of the F.", "Parallel spins gain 13.3 meV per magnetic atom by a distortion that changes the crystal's symmetry, to which an opposed order led, and the comparison allows for that.", "A distortion to a lower symmetry strains the crystal by up to 2.2% and shifts atoms by up to 0.06 Å, which is averaged out in the structure that is given. Before that averaging, F2 has 4 F (2 at 2.56 and 2 at 2.77 Å).", "The ground state's Fermi level lies about 0.1 eV below a gap of about 0.8 eV, with 1 hole between them for every 11 atoms. It is a half-metal, with its gap in the majority spin. The crystal's carriers and moments are those of holes in its anions' p bands. A functional without exact exchange spreads such holes too far, and so can a hybrid on the same symmetric structure. A real crystal would probably trap them, on single anions or in bonds between two, and not be a magnetic metal."]}}